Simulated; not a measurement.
{"film": "amorphous Ga–Zn oxide (Ga:Zn = 1:2)", "defect": "one added H", "method": "Plane-wave PAW DFT in VASP 6.6.1, with the potentials In_d, Ga_d_GW, Zn, O and H, at 450 eV, in a periodic amorphous cell of about 72 metal atoms, made self-consistent at the one k-point (¼, ¼, ¼). Each run begins with a rough one in PBEsol, which in a charged cell gives a BRMIX warning, as it starts from neutral atoms. Every run is a single point at a structure that r²SCAN relaxed in our DFT code, in a cell that a learned potential had quenched. A defect's structure is a minimum from a search about one site. It needn't be the lowest there, nor its charge the stable one. The cell has one defect for about 100 O, and a uniform background cancels any charge. Its O are matched to the perfect film's by the least movement, which also names any vacant site, and a distance from the defect is from the nearest of that site and its H. r²SCAN and LAK are meta-GGAs, and HSE06 is a screened hybrid. A shift is a core electron's binding energy, as XPS sees it, less its element's mean in the perfect cell. An initial-state shift has no hole, and is that of the depth of r²SCAN's 1s level, for the metals too. A shift with the hole comes from the cost in total energy of taking an electron from one atom's O 1s, In 3d, Ga 2p or Zn 2p shell and out of the cell, while the valence electrons relax, without spin, and the atoms and the other core electrons are held. That cost less the 1s level's depth is set against its mean over eight O, or two atoms of that metal, drawn at random from the perfect cell, and the difference is added to the initial-state shift. A defect's cell is aligned with the perfect one on the levels of the half of the atoms that lie furthest from the defect. The atoms described are any hydroxyl's O, the nearest metal to any H on metal and, where electrons are trapped, the nearby metal or pair of metals whose spheres gain most s electrons in r²SCAN. Beside an H, those must also match the metals that hold the electrons in our DFT code. If that leaves no O or no metal, the most changed one is added, which is that within 4 Å whose 1s level the defect moves most, up or down. In, Ga and Zn count as bonded to O within 2.65, 2.35 and 2.5 Å, and to H within 2.45, 2.2 and 2.25, and H to O within 1.3.", "film's_making": "The film is modelled by 7 cubic, periodic and stoichiometric cells of 156 atoms, with no surface and no hydrogen of their own. A learned potential cooled each from a melt, at 30 K/ps from 1,900 to 700 K, at no pressure. Most compositions were cooled more slowly, but those like this one then tend to crystallise. 1 more of this film's cells was dropped for beginning to crystallise. r²SCAN relaxed the cells to zero pressure, though a cube keeps a shear stress of about 1 GPa, and aged them: it put a vacancy (neutral, and +2) or a proton at each O, or a hydride beside each metal atom, relaxed, undid that and relaxed again, and kept any form that was over 0.04 eV lower with no O–O or metal–metal bond. A wider search can still find lower ones. A sputtered or ALD film isn't made so, and its structure may differ.", "known_errors": "An initial-state shift can have the wrong sign beside a defect: in our first 450 or so defects, r²SCAN's hole added 0.4 to 1.0 eV at a hydroxyl, and took 0.3 to 1.0 eV from a metal with trapped electrons, 0.2 ± 0.1 from a hydride's metal and 0.1 ± 0.2 from an O beside a vacancy. Beside a charged defect that was alone, with no free carriers, the shifts would be roughly 0.2 eV higher for each positive charge and lower for each negative one, which can be 100% of them, and that isn't added. The few drawn atoms leave the zero of the shifts with a hole unsure by about 0.04 eV, or 8% of a shift of 0.5 eV. In five defects' cells, a cutoff of 600 eV or four k-points moved r²SCAN's shifts by at most 0.01 eV, or 2% of their mean size. Between gases, such shifts were within about 5% of those of PySCF with all electrons, though each metal had only two or three gases. No larger cell was tried, and no second code has repeated a film.", "lab_check": "Against hydroxyls' measured O 1s shifts in eight crystalline hydroxides and oxyhydroxides, r²SCAN's were 14% (0.16 eV) off on average, mostly too small, which passes our bar of 25%. LAK's and HSE06's were 12% off. In amorphous InGaZnO₄, ZnGa₂O₄ and ZnAl₂O₄, seven separations of O 1s from a metal's line, less the same in that metal's own oxide, were 92% (0.23 eV) off in r²SCAN, which misses that bar, though the sources themselves scatter by 0.1 to 0.3 eV. The shifts of metal–metal bonds in GaSe and InSe had the right sign and were 33% too small, but are too few for a test. No shift at a vacancy or a hydride was checked.", "series": "XPS shifts: added H atoms in amorphous Ga–Zn oxide (Ga:Zn = 1:2)", "cell": {"name": "cell 1, site 108", "atoms_with_no_defect": "Ga24 Zn48 O84", "side_Å": 12.56, "film's_density_g/cm³": 5.14}, "charge": "+1", "hydrogen_is": "a hydroxyl", "atoms_within_4_Å_of_the_defect_or_described_below,_by_their_numbers_in_this_cell,_xyz_in_Å": "H 156: 0.00 0.00 0.00; O 80: -0.52 -0.49 -0.67; O 108: 0.39 1.60 1.08; Zn 46: 1.06 -1.38 -1.53; Zn 36: -1.30 0.91 -1.81; O 139: 2.31 -0.75 -0.01; Ga 6: -1.39 1.47 1.39; Zn 65: -2.03 -1.38 0.41; Zn 52: 2.25 0.94 0.91; O 128: -1.82 -0.21 2.00; O 86: 0.13 -2.53 1.36; O 148: -2.43 1.79 -0.18; Zn 37: -0.18 -1.31 2.86; O 131: 0.00 2.25 -2.23; Zn 61: 2.04 -2.09 1.39; O 90: 2.07 0.05 -2.66; Ga 18: 1.81 1.82 -2.23; O 113: 2.45 2.32 -0.58; Zn 24: 1.11 3.35 0.55; O 151: -3.53 -0.92 -0.76; O 79: 1.94 -0.98 3.05; O 153: 0.00 -1.78 -3.41; Zn 48: 3.69 -0.33 -1.32; O 136: -2.27 0.06 -3.27", "atoms": [{"line": "O 1s of atom 80", "is": "a hydroxyl's O", "neighbours_(and_how_many_O_each_metal_has)": "Zn at 1.97 Å (4 O), Zn at 2.01 Å (5 O), Zn at 2.05 Å (4 O); H at 0.980 Å", "from_the_defect_Å": 0.98, "in_the_perfect_film": "Zn at 1.88 Å (4 O), Zn at 1.89 Å (4 O), Zn at 1.90 Å (5 O)", "moved_from_there_Å": 0.1, "initial-state_shift_in_r²SCAN_eV": 1.16, "of_which_the_change_from_the_perfect_film_eV": 1.81, "shift_with_the_hole_eV": {"r²SCAN": 1.73, "LAK": 1.87, "HSE06": 1.74}}, {"line": "Zn 2p of atom 36", "is": "the most changed metal within 4 Å", "neighbours": "O at 1.92, 1.94, 1.97 and 2.17 Å; nearest metal Ga at 2.91 Å", "from_the_defect_Å": 2.41, "in_the_perfect_film": "O at 1.88, 1.93, 1.97 and 2.24 Å; nearest metal Ga at 2.98 Å", "moved_from_there_Å": 0.14, "initial-state_shift_in_r²SCAN_eV": 0.62, "of_which_the_change_from_the_perfect_film_eV": 0.39, "shift_with_the_hole_eV": {"r²SCAN": 0.68, "LAK": 0.73, "HSE06": 0.69}}], "other_atoms_within_4_Å": {"columns": "the atom (and its neighbours), its distance from the defect in Å, its initial-state shift in r²SCAN, and the change in that from the perfect film, in eV", "rows": ["O 108 (GaZn2) 1.97 -0.17 0.17", "Zn 46 (5 O) 2.32 -0.20 0.32", "O 139 (Zn4) 2.43 -0.37 0.07", "Ga 6 (4 O) 2.46 0.37 0.14", "Zn 65 (4 O) 2.49 0.11 0.15", "Zn 52 (4 O) 2.61 -0.13 0.24", "O 128 (GaZn3) 2.71 0.36 0.13", "O 86 (Zn3, was Zn4) 2.88 -0.54 -0.19", "O 148 (Ga2Zn2) 3.02 1.04 0.22", "Zn 37 (5 O, was 4 O) 3.16 0.13 -0.17", "O 131 (Ga2Zn) 3.17 0.45 0.07", "Zn 61 (4 O) 3.23 -0.44 -0.04", "O 90 (GaZn3) 3.38 0.29 0.07", "Ga 18 (4 O) 3.40 -0.02 0.05", "O 113 (GaZn3) 3.42 -0.40 0.05", "Zn 24 (5 O) 3.57 -0.25 0.14", "O 151 (GaZn2) 3.72 -0.17 0.00", "O 79 (Zn4) 3.75 -0.28 -0.08", "O 153 (GaZn3) 3.85 0.02 0.27", "Zn 48 (4 O) 3.94 -0.06 0.12", "O 136 (Ga2Zn, was Ga2Zn2) 3.98 0.35 0.04"]}, "initial-state_shifts_in_r²SCAN_of_the_cell's_83_O_other_than_a_hydroxyl's": {"mean_change_from_the_perfect_film_of_the_12_within_4_Å_eV": 0.07, "greatest_eV": {"here": 1.05, "at_the_same_sites_in_the_perfect_film": 1.04}, "number_over_+0.8_eV": {"here": 4, "at_the_same_sites_in_the_perfect_film": 3}}, "rough_addition_to_the_shifts_beside_the_defect_if_it_were_alone,_with_no_background_or_free_carriers,_as_a_point_charge_in_the_film's_calculated_static_permittivity_eV": 0.25, "mean_seconds_for_one_hole_on_16_vCPUs,_with_the_last_two_starting_from_r²SCAN's_orbitals": {"the start in PBEsol": 203, "r²SCAN": 279, "LAK": 304, "HSE06": 2382}, "run_times": ["r²SCAN ground state, with core levels and field gradients, in VASP, 2 runs (156 to 157 atoms): 458 to 502 s each on 16 vCPUs (AMD EPYC).", "single points with a core hole in r²SCAN, then LAK, then HSE06, in VASP, 2 runs (157 atoms): 2,489 to 3,850 s each on 16 vCPUs (AMD EPYC).", "LAK ground state, with core levels and field gradients, in VASP (157 atoms): 445 s on 16 vCPUs (Intel Xeon).", "HSE06 ground state, with core levels and field gradients, in VASP (157 atoms): 3,514 s on 16 vCPUs (AMD EPYC)."]}